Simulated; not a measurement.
{"formula": "SrLaCuGaO5", "space_group": "Cm", "property": "electric field gradients and quadrupole couplings", "method": {"name": "r²SCAN+U (U = 3 eV on Cu)", "program": "dft", "known_error": "In our tests on 74 crystals, none a known magnet or with a U, 83 quadrupole couplings lay typically 10% from the measured ones, but small ones can be far off, and in four salts with nearly degenerate d orbitals Fe's Mössbauer splittings were mostly 1.6 to 3 times too large."}, "notes": ["The gradients are for atoms at rest. Vzz is the tensor's principal value of largest size. A coupling is the size of eQVzz/h, for the isotope's tabulated quadrupole moment Q (Stone, IAEA, INDC(NDS)-0833, 2021). A site's number counts its element's sites in the structure's order.", "The gradients are those of the magnetic state, whose order, uneven filling of the orbitals or slight distortion can give a site a gradient or an asymmetry that the structure's symmetry forbids. Where it makes a site's atoms differ, the largest is given. An NQR line leaves out the hyperfine field of that order, which would split it.", "The remaining notes are on the crystal's structure and ground state.", "In our tests on ten oxides and oxychlorides of divalent Cu, the gap in r²SCAN with a U missed measured ones by 0.4 eV on average, and was from 1.0 too narrow to 0.4 too wide.", "r²SCAN+U can choose the wrong magnetic order, or give one to a crystal that really has none."], "caution": "The crystal's structure or ground state is in some doubt; see the notes after the results.", "values": {"sites": {"Sr": {"Vzz_1e21_V_per_m2": -4.4, "asymmetry": 0.67, "isotope": "87Sr", "quadrupole_coupling_size_MHz": 32.5, "highest_NQR_line_MHz": 5.21}, "La": {"Vzz_1e21_V_per_m2": -11.1, "asymmetry": 0.32, "isotope": "139La", "quadrupole_coupling_size_MHz": 55.2, "highest_NQR_line_MHz": 11.7}, "Cu": {"Vzz_1e21_V_per_m2": -10.7, "asymmetry": 0.12, "Vzz_axis": "at 90° to its shortest bond (to O)", "isotope": "63Cu", "quadrupole_coupling_size_MHz": 57.0, "highest_NQR_line_MHz": 28.6}, "Ga1": {"Vzz_1e21_V_per_m2": -8.08, "asymmetry": 0.39, "isotope": "69Ga", "quadrupole_coupling_size_MHz": 33.4, "highest_NQR_line_MHz": 17.1}, "Ga2": {"Vzz_1e21_V_per_m2": -9.6, "asymmetry": 0.31, "isotope": "69Ga", "quadrupole_coupling_size_MHz": 39.7, "highest_NQR_line_MHz": 20.2}, "O1": {"Vzz_1e21_V_per_m2": 7.15, "asymmetry": 0.71, "isotope": "17O", "quadrupole_coupling_size_MHz": 4.43, "highest_NQR_line_MHz": 1.23}, "O2": {"Vzz_1e21_V_per_m2": 5.86, "asymmetry": 0.55, "isotope": "17O", "quadrupole_coupling_size_MHz": 3.63, "highest_NQR_line_MHz": 1.03}, "O3": {"Vzz_1e21_V_per_m2": 6.2, "asymmetry": 0.33, "isotope": "17O", "quadrupole_coupling_size_MHz": 3.84, "highest_NQR_line_MHz": 1.13}, "O4": {"Vzz_1e21_V_per_m2": 8.64, "asymmetry": 0.43, "isotope": "17O", "quadrupole_coupling_size_MHz": 5.35, "highest_NQR_line_MHz": 1.55}, "O5": {"Vzz_1e21_V_per_m2": 8.62, "asymmetry": 0.42, "isotope": "17O", "quadrupole_coupling_size_MHz": 5.33, "highest_NQR_line_MHz": 1.55}, "O6": {"Vzz_1e21_V_per_m2": 6.07, "asymmetry": 0.17, "isotope": "17O", "quadrupole_coupling_size_MHz": 3.76, "highest_NQR_line_MHz": 1.12}}}, "structure": {"cell": {"a": 7.701, "b": 16.458, "c": 5.346, "beta": 133.8}, "sites": [["Sr", "4b", 0, 0.14, 0], ["La", "4b", 0.0351, 0.3531, 0.0371], ["Cu", "4b", 0.0188, 0.2498, 0.5179], ["Ga", "2a", 0.0753, 0, 0.6149], ["Ga", "2a", 0.4418, 0, 0.4736], ["O", "2a", 0.1347, 0, 0.0204], ["O", "2a", 0.3875, 0, 0.7757], ["O", "4b", 0.0619, 0.3998, 0.5237], ["O", "4b", 0.2661, 0.2449, 0.0166], ["O", "4b", 0.2705, 0.2433, 0.5211], ["O", "4b", 0.4429, 0.4015, 0.4142]], "relaxed_in": "r²SCAN+U (U = 3 eV on Cu)", "starting_structure": "a calculated one from the Alexandria database"}, "ground_state": {"method": "r²SCAN+U", "program": "dft", "energy_above_hull_meV_per_atom": 9, "magnetic_order": "antiferromagnetic"}, "notes_on_the_results": {"notes": ["Among the atoms of Cu, Vzz lies along 2 different directions.", "By Löwdin's projections, Cu's d orbitals hold 9.32 electrons, and dxy + dx²−y² − (dxz + dyz)/2 − dz² is −0.57, with z along the axis of Vzz. These counts move charge from anions to cations, so they compare only between sites with like neighbours, and to about 0.03 electron. A positive imbalance makes Vzz more positive, but uneven p orbitals, which aren't counted, often outweigh it.", "The remaining notes are on the crystal's structure and ground state.", "Another structure of this formula, one from the Materials Project in space group Cc, lies 6 meV per atom below the crystal.", "The electrons with a U may settle in several states, and this is the lowest that a search found in this cell."]}, "run_times": {"this_property": ["r²SCAN+U single point with electric field gradients (18 atoms, 147 k-points, spin-polarised): 66 s on 16 vCPUs (AMD EPYC).", "r²SCAN+U single point (18 atoms, 147 k-points, spin-polarised): 66 s on 16 vCPUs (AMD EPYC).", "Together these used 35 vCPU-minutes."]}}